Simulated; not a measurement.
{"formula": "K4CuV5O15Cl", "space_group": "P4", "property": "electric field gradients and quadrupole couplings", "method": {"name": "r²SCAN+U (U = 3 eV on Cu and 1 eV on V)", "program": "dft", "known_error": "In our tests on 74 crystals, none a known magnet or with a U, 83 quadrupole couplings lay typically 10% from the measured ones, but small ones can be far off, and in four salts with nearly degenerate d orbitals Fe's Mössbauer splittings were mostly 1.6 to 3 times too large."}, "notes": ["The gradients are for atoms at rest. Vzz is the tensor's principal value of largest size. A coupling is the size of eQVzz/h, for the isotope's tabulated quadrupole moment Q (Stone, IAEA, INDC(NDS)-0833, 2021). A site's number counts its element's sites in the structure's order.", "The gradients are those of the magnetic state, whose order, uneven filling of the orbitals or slight distortion can give a site a gradient or an asymmetry that the structure's symmetry forbids. Where it makes a site's atoms differ, the largest is given. An NQR line leaves out the hyperfine field of that order, which would split it.", "The remaining notes are on the crystal's structure and ground state.", "In our tests on ten oxides and oxychlorides of divalent Cu, the gap in r²SCAN with a U missed measured ones by 0.4 eV on average, and was from 1.0 too narrow to 0.4 too wide.", "r²SCAN+U can choose the wrong magnetic order, or give one to a crystal that really has none."], "caution": "Some of these results are doubtful; see the notes after them.", "structure": {"cell": {"a": 8.86, "c": 5.453}, "sites": [["K", "4d", 0.1533, 0.3148, 0], ["Cu", "1a", 0, 0, 0.4085], ["V", "1b", 0.5, 0.5, 0.4375], ["V", "4d", 0.1382, 0.6297, 0.4699], ["O", "1b", 0.5, 0.5, 0.7273], ["O", "2c", 0, 0.5, 0.3503], ["O", "4d", 0.0938, 0.8019, 0.3677], ["O", "4d", 0.1396, 0.6217, 0.7691], ["O", "4d", 0.314, 0.5821, 0.345], ["Cl", "1a", 0, 0, 0.8704]], "relaxed_in": "r²SCAN+U (U = 3 eV on Cu and 1 eV on V)", "starting_structure": "a measured one from the Crystallography Open Database"}, "values": {"sites": {"K": {"Vzz_1e21_V_per_m2": -1.31, "asymmetry": 0.88, "isotope": "39K", "quadrupole_coupling_size_MHz": 1.91, "highest_NQR_line_MHz": 1.07}, "Cu": {"Vzz_1e21_V_per_m2": -21.4, "asymmetry": 0.0, "Vzz_axis": "along c", "isotope": "63Cu", "quadrupole_coupling_size_MHz": 114, "highest_NQR_line_MHz": 57.0}, "V1": {"Vzz_1e21_V_per_m2": 1.87, "asymmetry": 0.0, "isotope": "51V", "quadrupole_coupling_size_MHz": 2.35, "highest_NQR_line_MHz": 0.505}, "V2": {"Vzz_1e21_V_per_m2": -3.11, "asymmetry": 0.83, "isotope": "51V", "quadrupole_coupling_size_MHz": 3.92, "highest_NQR_line_MHz": 0.777}, "O1": {"Vzz_1e21_V_per_m2": -0.36, "asymmetry": 0.0, "isotope": "17O", "quadrupole_coupling_size_MHz": 0.222, "highest_NQR_line_MHz": 0.067}, "O2": {"Vzz_1e21_V_per_m2": 3.38, "asymmetry": 0.2, "isotope": "17O", "quadrupole_coupling_size_MHz": 2.09, "highest_NQR_line_MHz": 0.623}, "O3": {"Vzz_1e21_V_per_m2": 3.47, "asymmetry": 0.81, "isotope": "17O", "quadrupole_coupling_size_MHz": 2.15, "highest_NQR_line_MHz": 0.587}, "O4": {"Vzz_1e21_V_per_m2": -1.78, "asymmetry": 0.74, "isotope": "17O", "quadrupole_coupling_size_MHz": 1.1, "highest_NQR_line_MHz": 0.304}, "O5": {"Vzz_1e21_V_per_m2": 4.06, "asymmetry": 0.44, "isotope": "17O", "quadrupole_coupling_size_MHz": 2.51, "highest_NQR_line_MHz": 0.728}, "Cl": {"Vzz_1e21_V_per_m2": 4.64, "asymmetry": 0.0, "isotope": "35Cl", "quadrupole_coupling_size_MHz": 9.16, "highest_NQR_line_MHz": 4.58}}}, "ground_state": {"method": "r²SCAN+U", "program": "dft", "energy_above_hull_meV_per_atom": 0, "magnetic_order": "ferromagnetic", "kind_of_order_is_decided_in_this_method": false}, "notes_on_the_results": {"notes": ["By Löwdin's projections, Cu's d orbitals hold 9.19 electrons, and dxy + dx²−y² − (dxz + dyz)/2 − dz² is −0.72, with z along the axis of Vzz. These counts move charge from anions to cations, so they compare only between sites with like neighbours, and to about 0.03 electron. A positive imbalance makes Vzz more positive, but uneven p orbitals, which aren't counted, often outweigh it.", "Where the asymmetry is near 1, Vzz's sign and axis say little.", "The remaining notes are on the crystal's structure and ground state.", "The magnetic order is undecided, since the lowest states are too close to rank with confidence.", "The gap depends on the order: in r²SCAN+U and on the same k-points, another state, with opposed spins and no net moment, has a gap that is 0.15 eV wider.", "The electrons with a U may settle in several states, and this is the lowest that a search found in this cell."]}, "run_times": {"this_property": ["r²SCAN+U single point with electric field gradients (26 atoms, 90 k-points, spin-polarised): 75 s on 16 vCPUs (Intel Xeon).", "r²SCAN+U single point (26 atoms, 90 k-points, spin-polarised): 52 s on 16 vCPUs (AMD EPYC).", "Together these used 34 vCPU-minutes."]}}